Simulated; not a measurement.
{"material": "amorphous Zr₈₂Sc₁₈ oxide", "nominal_atomic_percent": {"O": 65.64, "Sc": 6.19, "Zr": 28.18}, "how_its_cells_were_made": "The learned potential PET-MAD-S 1.6 cooled 6 melts of about 99 atoms (starting temperature 3600 to 4300 K) at 81 to 770 K/ps, with its pressure corrected to DFT's, to 45% of their starting temperature, and then to 300 K in a few ps. VASP, in r²SCAN+rVV10 without spin, then relaxed each glass's atoms and volume at 0 K. Springs kept the hot anions from pairing. So fast a quench leaves more disorder than a real glass has, and the composition may really crystallise or unmix.", "cells": 6, "density": {"method": "The volume that VASP's r²SCAN+rVV10 gave after the learned potential's quench.", "known_error": "It was 4% from the measured density (root mean square) in 45 oxide glasses and dense films.", "g_per_cm3": 5.27}, "thermal_conductivity": {"method": "Calculated by the harmonic theory of Allen and Feldman, in r²SCAN+rVV10 without spin, by our plane-wave PAW DFT code. That relaxed each cell's atoms again at its volume, to 0.003 eV/Å, and found its force constants by perturbation theory, at 500 eV and Γ. They were interpolated to 4×4×4 wavevectors, with the long-ranged forces of the Born charges. A mode's diffusivity sums its couplings to the others by the heat flux, and we gave that sum's delta function a Gaussian's standard deviation of 1.2 meV, which is four spacings of the lower half of the modes. The modes have Bose–Einstein statistics, and the structure is frozen at every temperature. Anharmonicity, the long free paths of sound waves, any electrons' heat and a film's interfaces are left out.", "known_error": "It usually reads low, and it failed its check on films. For about 55 bulk oxide glasses at room temperature, it gave a median 0.8 of the measured value, and 0.65 to 1.1 for eight in ten. About a quarter of those were measured as diffusivities, which we multiplied by our own heat capacities. For 19 oxide and nitride films the median was 0.8 too, but that range was 0.5 to 1.6, and it predicted the changes between one laboratory's films no better than assuming none. In–Zn and In–Ga–Zn oxides read 0.45 to 0.75, and no oxide of Hf or Zr could be checked. Other temperatures are nearly unchecked, and the cold values can be much lower still, as Si₃N₄'s was at 100 K.", "numerical_tests": "In tests on three to fourteen oxide cells each, other k-points, a higher cutoff or HSE06 moved the value at 300 K by under 2%. Twice the atoms moved Al₂O₃'s by 2%, and SiO₂'s by −1 ± 8%. VASP's force constants, with our own sum, agreed within 3% in two cells.", "cautions": ["Some of these results are doubtful; see the notes after them."], "at_300_k_w_per_m_k": 1.1, "its_standard_error_over_the_cells": 0.01, "by_cell_at_300_k_w_per_m_k": {"1": 1.12, "2": 1.06, "3": 1.11, "4": 1.11, "5": 1.08, "6": 1.11}, "thermal_diffusivity_at_300_k_mm2_per_s": 0.429, "by_temperature_w_per_m_k": {"100 K": 0.515, "150 K": 0.747, "200 K": 0.91, "250 K": 1.02, "300 K": 1.1, "400 K": 1.19, "500 K": 1.24, "600 K": 1.27}, "notes_on_the_results": {"cautions": ["In cell 5, the Bragg reflections are near or over our limit for a glass, so there may be some crystalline order."]}}, "minimum_thermal_conductivity": {"method": "Cahill and Pohl's formula, for comparison, with the speeds of sound from Voigt's averages of VASP's r²SCAN+rVV10 elastic constants. For those a learned potential proposed how the ions follow a strain.", "known_error": "For about 75 oxides and nitrides, the value at 300 K was a median 1.0 times the measured one, and 0.7 to 1.6 for eight in ten. Such cells' Young's moduli average about a fifth under the measured ones, so the speeds are probably a tenth low.", "longitudinal_and_transverse_speeds_km_per_s": [6.16, 3.21], "at_300_k_w_per_m_k": 1.1, "at_high_temperature_w_per_m_k": 1.3}, "thermodynamics": {"method": "Our harmonic sums over the same r²SCAN+rVV10 modes of our DFT code, at constant volume.", "known_error": "They weren't checked against measurements. They leave out anharmonicity, expansion, the glass transition and the configurational entropy.", "heat_capacity_j_per_g_k": {"100 K": 0.181, "150 K": 0.292, "200 K": 0.378, "250 K": 0.44, "300 K": 0.485, "400 K": 0.541, "500 K": 0.573, "600 K": 0.591}, "vibrational_entropy_at_300_k_j_per_k_and_mole_of_atoms": 18.5, "zero_point_energy_mev_per_atom": 68.2}, "vibrations": {"method": "Our sums over the same harmonic r²SCAN+rVV10 modes and Allen–Feldman diffusivities of our DFT code, with the cells pooled. A participation ratio is 1 where all atoms share a mode's energy equally.", "known_error": "They weren't checked against measurements. In four cells of various glasses, VASP's wavenumbers agreed within about 5 cm⁻¹ (root mean square). So small a cell describes the lowest band poorly, and overstates a localised mode's participation ratio.", "columns": ["per cent of the modes", "their mean diffusivity in mm²/s", "per cent of the conductivity at 300 K", "their mean participation ratio at Γ", "per cent of the infrared intensity at Γ, by the Born charges of every cell"], "by_wavenumber_per_cm": {"0 to 50": [0.9, 1.327, 3.8, 0.2, 0.1], "50 to 100": [4.7, 0.716, 10.2, 0.3, 0.8], "100 to 150": [8.3, 0.562, 13.9, 0.32, 1.6], "150 to 200": [9.0, 0.504, 13.2, 0.37, 3.3], "200 to 250": [9.1, 0.472, 11.9, 0.43, 7.7], "250 to 300": [9.2, 0.432, 10.5, 0.46, 11.8], "300 to 350": [8.9, 0.38, 8.5, 0.48, 16.6], "350 to 400": [8.6, 0.346, 7.0, 0.45, 15.4], "400 to 450": [8.1, 0.336, 6.0, 0.42, 14.3], "450 to 500": [7.8, 0.315, 5.0, 0.38, 10.4], "500 to 550": [7.1, 0.286, 3.8, 0.34, 7.3], "550 to 600": [5.4, 0.256, 2.3, 0.31, 4.6], "600 to 650": [2.9, 0.215, 1.0, 0.29, 1.8], "650 to 700": [3.8, 0.262, 1.4, 0.31, 1.6], "700 to 750": [3.4, 0.247, 1.0, 0.25, 1.3], "750 to 800": [2.1, 0.209, 0.5, 0.15, 1.0], "800 to 850": [0.7, 0.06, 0.0, 0.04, 0.3]}}, "dielectric_response": {"method": "Perturbation theory in r²SCAN+rVV10 by our DFT code, on a shifted 2×2×2 mesh, with the ions' part from the harmonic modes at Γ. One soft mode can dominate that part in a cell, so these are medians over every cell.", "known_error": "These weren't themselves checked against measurements. In 356 oxide cells both constants were a median 2% above those of a method in VASP, whose static constant erred by about 25% against measured oxides. That one was 1.6 to 1.8 times too high for five of nine films with much La or Zr, and only 0.4 to 0.6 of the four highest measured constants, those of Nb₂O₅, SrTa₂O₆, LaLuO₃ and a bismuth borate.", "electronic_dielectric_constant": 4.73, "static_dielectric_constant": 24.4, "mean_born_charges_e": {"O": -2.59, "Sc": 3.9, "Zr": 5.16}}, "notes_on_the_results": {"remarks": ["2 of the 6 melts showed Bragg peaks at first, and ended amorphous only when cooled again, faster."]}, "run_times": ["r²SCAN+rVV10 relaxation, perturbation theory with a field and Allen–Feldman sums in our DFT code, 6 runs (99 atoms): 389 to 709 s each on 16 vCPUs (AMD EPYC)."]}